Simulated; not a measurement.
{"material": "PtGa₂ on O-terminated diamond(001)", "family": "contacts to diamond", "design": {"semiconductor": "diamond", "face": "(001)", "contact": "PtGa2", "termination": "O"}, "name": "PtGa₂ on O-terminated diamond(001)", "semiconductor": "diamond", "semiconductor_face": "(001)", "contact": "PtGa2", "contact_structure": "fluorite type", "contact_space_group": "Fm-3m", "spin": "none, so any magnetic order is left out", "terminating_element": "O", "segregated_element": null, "method": "Periodic cells of alternating semiconductor and contact, each with two interfaces and its own orientation of the contact, which takes the strain. The learned potential PET-MAD chose each cell's endings and arrangement. Our DFT code then relaxed all but the semiconductor's middle in r²SCAN (PAW, 480 eV). A barrier joins r²SCAN's Fermi level to the bulk's HSE06 band edges through the electrostatic potential in that middle, with spin–orbit coupling in the valence edge. It and the interface energy are means of the cell's two interfaces. The interface energy is against the bulk semiconductor and the strained contact, whose strain energy is the learned potential's, at the chemical potentials given, which are in the middle of any range that is left free, and against the pure element for any added atoms. That with no reservoir has each cell at the potentials that favour it least, of those that the two crystals allow. A relaxation has settled once its forces are under 0.12 eV/Å and the next step promises under 0.03 eV, or once they are under 0.35 eV/Å and two steps have gained under 0.03 eV.", "check_against_measurements": {"summary": "This method failed its comparison with measurements on such contacts. Against published hole barriers of 38 contacts on bare or terminated diamond, it was 0.62 eV off (root mean square), and 0.31 eV too high on average. The difference between two contacts or terminations was 0.66 eV off, which ties with the 0.67 eV of predicting none. Compounds and interface energies are unchecked. That comparison came before terminated faces were made to keep their order, and a rerun of most of those cases was no better. The calculated gap is 5.30 eV, against a measured 5.47 (as quoted by Baumann and Nemanich, Journal of Applied Physics 83, 2072, 1998). So these values are this method's, and aren't known to be a real contact's.", "properties": {}}, "notes": ["with one cell, the barrier is that of the arrangement found, and another search could give a different one", "the interface energy includes the added atoms' binding, against their own gas or crystal, so it can be negative", "every interface is clean and at 0 K; the search lets the outer 3 to 4 Å of each crystal mix, which for a reactive metal can take up most or all of the contact, as that may be only 11 Å thick", "the search is short and can miss the lowest arrangement, and the barriers have no image lowering or band bending", "the k-mesh is shifted to leave out the zone's centre, so states at a band's very edge aren't sampled; a negative barrier means that the Fermi level lies in the band, and its size is rough", "VASP supplied the band edges' small steps from the k-mesh to the true extrema, and the spin–orbit shift", "each face has one terminating atom for each of its outer atoms, and the search favoured arrangements that keep that layer on it under the contact"], "electron_barrier_eV": 3.95, "hole_barrier_eV": 1.35, "hse06_band_gap_eV": 5.3, "interface_energy_J_per_m2": -1.78, "interface_energy_with_no_reservoir_J_per_m2": -1.42, "values_are": "means over the cells", "cells_without_a_result": 0, "barrier_standard_error_eV": 0.52, "barrier_standard_error_is": "from the 0.52 eV by which such a contact's cells usually scatter", "chemical_potentials_against_the_elements_eV": {"C": 0.0, "Pt": -0.95, "Ga": -0.47}, "cells": [{"contact_face": "(100)", "contact_strains_percent": [-5.1, -5.1], "area_angstrom2": 31.7, "formula": "C105Ga19O10Pt8", "electron_barrier_eV": 3.95, "hole_barrier_eV": 1.35, "interface_energy_J_per_m2": -1.78, "rough_electron_barriers_at_the_semiconductors_upper_and_lower_faces_from_the_field_in_its_middle_eV": [3.86, 4.03], "k_mesh": [6, 6, 1], "largest_force_eV_per_angstrom": 0.111, "relaxation_settled": true, "thickest_mixed_layer_angstrom": 0.0, "contact_atoms": 27, "contact_atoms_over_3.6_angstrom_from_the_semiconductors": 20, "structure_from_the_learned_potential": {"lattice_angstrom": [[2.518, 5.035, 0.0], [-5.035, 2.518, 0.0], [1.046, -1.178, 35.996]], "species": ["Ga", "Ga", "Ga", "Ga", "Pt", "Pt", "Ga", "Ga", "Ga", "O", "O", "O", "O", "O", "C", "C", "C", "C", "C", "C", "C", "C", "C", "C", "C", "C", "C", "C", "C", "C", "C", "C", "C", "C", "C", "C", "C", "C", "C", "C", "C", "C", "C", "C", "C", "C", "C", "C", "C", "C", "C", "C", "C", "C", "C", "C", "C", "C", "C", "C", "C", "C", "C", "C", "C", "C", "C", "C", "C", "C", "C", "C", "C", "C", "C", "C", "C", "C", "C", "C", "C", "C", "C", "C", "C", "C", "C", "C", "C", "C", "C", "C", "C", "C", "C", "C", "C", "C", "C", "C", "C", "C", "C", "C", "C", "C", "C", "C", "C", "C", "C", "C", "C", "C", "C", "C", "C", "C", "C", "O", "O", "O", "O", "O", "Ga", "Ga", "Ga", "Ga", "Pt", "Pt", "Ga", "Ga", "Ga", "Ga", "Pt", "Pt", "Ga", "Ga", "Ga", "Ga", "Pt", "Pt"], "cartesian_positions_angstrom": [[-1.949, 2.721, -14.646], [1.793, 4.099, -14.734], [-0.602, 5.347, -14.476], [0.528, 1.526, -14.714], [-2.605, 4.699, -13.21], [-1.167, 0.898, -12.887], [-1.462, 3.104, -11.75], [-2.417, 6.598, -11.65], [0.436, 5.539, -10.591], [1.467, 3.862, -10.174], [-1.205, 6.392, -10.146], [-0.711, 3.816, -10.121], [-2.736, 3.745, -9.636], [0.112, 1.279, -9.624], [-1.456, 3.769, -8.996], [-1.142, 1.22, -8.916], [1.757, 3.786, -8.849], [-1.654, 6.318, -8.82], [-3.82, 3.778, -8.794], [-1.288, 2.5, -8.078], [-1.318, 5.022, -8.052], [1.346, 5.031, -8.005], [-3.742, 5.056, -7.99], [-3.822, 2.511, -7.948], [0.003, 5.017, -7.191], [-0.006, 2.566, -7.155], [-2.524, 2.488, -7.134], [-2.52, 5.003, -7.081], [0.009, 0.023, -7.04], [-0.002, 6.275, -6.255], [-0.009, 3.788, -6.25], [-2.516, 3.759, -6.215], [-0.005, 1.287, -6.217], [-2.522, 6.284, -6.197], [-1.256, 3.772, -5.34], [-1.264, 1.266, -5.348], [-1.259, 6.287, -5.339], [-3.781, 3.775, -5.331], [1.25, 3.776, -5.334], [-1.258, 5.034, -4.45], [-1.261, 2.514, -4.449], [1.26, 5.04, -4.453], [-3.774, 2.511, -4.447], [1.257, 2.516, -4.446], [0.0, 5.036, -3.561], [-2.518, 2.518, -3.561], [-2.518, 5.036, -3.561], [0.0, 0.0, -3.561], [0.0, 2.518, -3.561], [0.0, 6.294, -2.67], [-2.518, 3.777, -2.67], [-2.518, 6.294, -2.67], [0.0, 1.259, -2.67], [0.0, 3.777, -2.67], [1.259, 3.777, -1.78], [-1.259, 1.259, -1.78], [-1.259, 3.777, -1.78], [-1.259, 6.294, -1.78], [-3.777, 3.777, -1.78], [1.259, 5.036, -0.89], [-1.259, 2.518, -0.89], [-1.259, 5.036, -0.89], [-3.777, 2.518, -0.89], [1.259, 2.518, -0.89], [-2.518, 5.036, 0.0], [0.0, 0.0, 0.0], [0.0, 2.518, 0.0], [0.0, 5.036, 0.0], [-2.518, 2.518, 0.0], [-2.518, 6.294, 0.89], [0.0, 1.259, 0.89], [0.0, 3.777, 0.89], [-2.518, 1.259, 0.89], [-2.518, 3.777, 0.89], [-1.259, 3.777, 1.78], [-1.259, 6.294, 1.78], [-3.777, 3.777, 1.78], [1.259, 3.777, 1.78], [-1.259, 1.259, 1.78], [-1.259, 5.036, 2.67], [-3.777, 2.518, 2.67], [1.259, 2.518, 2.67], [1.259, 5.036, 2.67], [-1.259, 2.518, 2.67], [0.0, 2.518, 3.561], [0.0, 5.036, 3.561], [-2.518, 2.518, 3.561], [-2.518, 5.036, 3.561], [0.0, 0.0, 3.561], [-0.01, 1.257, 4.451], [-2.524, 3.779, 4.449], [-0.007, 3.777, 4.448], [-2.522, 6.293, 4.451], [-0.019, 6.294, 4.454], [-1.273, 1.254, 5.337], [-1.26, 3.778, 5.338], [-3.784, 3.774, 5.335], [-1.276, 6.29, 5.352], [1.255, 3.778, 5.34], [-1.272, 2.516, 6.199], [-3.812, 2.514, 6.224], [-3.772, 5.038, 6.217], [-1.261, 5.035, 6.258], [1.24, 5.028, 6.254], [-2.554, 2.519, 7.061], [0.013, 2.519, 7.068], [-2.503, 5.026, 7.145], [2.463, 5.033, 7.163], [-0.001, 5.041, 7.185], [-2.514, 3.731, 7.965], [-0.025, 1.302, 7.986], [-2.521, 1.338, 8.024], [-0.003, 3.717, 8.031], [-2.517, 6.267, 8.086], [-3.786, 3.752, 8.794], [-1.279, 3.38, 8.832], [-1.267, 1.76, 8.85], [-1.233, 6.409, 8.944], [1.236, 3.574, 8.975], [-3.754, 4.824, 9.635], [-3.816, 2.641, 9.634], [1.135, 4.356, 10.043], [-1.337, 1.46, 10.167], [-1.375, 3.803, 10.177], [-0.542, 5.454, 10.593], [-1.024, 2.52, 11.656], [1.553, 4.168, 11.933], [-3.846, 2.806, 12.068], [-0.076, 5.951, 13.069], [0.79, 2.334, 13.305], [-2.138, 5.397, 14.677], [-3.433, 2.873, 14.836], [0.315, 4.182, 14.989], [-0.978, 1.6, 14.991], [2.325, 4.696, 16.49], [-1.658, 3.572, 16.497], [-0.927, 1.615, 18.013], [-2.189, 5.397, 18.189], [-3.445, 2.877, 18.225], [0.336, 4.14, 18.002], [0.867, 2.332, 19.724], [-0.222, 5.939, 19.725]]}, "structure_relaxed_in_r2scan": {"lattice_angstrom": [[2.518, 5.035, 0.0], [-5.035, 2.518, 0.0], [0.792, -1.223, 36.027]], "species": ["Ga", "Ga", "Ga", "Ga", "Pt", "Pt", "Ga", "Ga", "Ga", "O", "O", "O", "O", "O", "C", "C", "C", "C", "C", "C", "C", "C", "C", "C", "C", "C", "C", "C", "C", "C", "C", "C", "C", "C", "C", "C", "C", "C", "C", "C", "C", "C", "C", "C", "C", "C", "C", "C", "C", "C", "C", "C", "C", "C", "C", "C", "C", "C", "C", "C", "C", "C", "C", "C", "C", "C", "C", "C", "C", "C", "C", "C", "C", "C", "C", "C", "C", "C", "C", "C", "C", "C", "C", "C", "C", "C", "C", "C", "C", "C", "C", "C", "C", "C", "C", "C", "C", "C", "C", "C", "C", "C", "C", "C", "C", "C", "C", "C", "C", "C", "C", "C", "C", "C", "C", "C", "C", "C", "C", "O", "O", "O", "O", "O", "Ga", "Ga", "Ga", "Ga", "Pt", "Pt", "Ga", "Ga", "Ga", "Ga", "Pt", "Pt", "Ga", "Ga", "Ga", "Ga", "Pt", "Pt"], "cartesian_positions_angstrom": [[-1.709, 2.733, -14.693], [1.959, 4.189, -14.672], [-0.387, 5.389, -14.747], [0.664, 1.557, -14.551], [-2.285, 4.752, -13.323], [-1.222, 0.887, -12.876], [-1.403, 3.073, -11.716], [-2.405, 6.606, -11.645], [0.422, 5.54, -10.562], [1.46, 3.849, -10.191], [-1.212, 6.407, -10.138], [-0.71, 3.843, -10.099], [-2.733, 3.747, -9.637], [0.117, 1.289, -9.632], [-1.464, 3.782, -8.981], [-1.147, 1.221, -8.928], [1.756, 3.782, -8.859], [-1.663, 6.318, -8.82], [-3.82, 3.776, -8.796], [-1.285, 2.505, -8.085], [-1.313, 5.031, -8.05], [1.34, 5.038, -8.015], [-3.736, 5.053, -7.995], [-3.826, 2.512, -7.955], [0.005, 5.026, -7.19], [-0.005, 2.56, -7.158], [-2.526, 2.492, -7.143], [-2.516, 5.009, -7.077], [0.001, 0.023, -7.048], [0.002, 6.283, -6.259], [-0.007, 3.787, -6.257], [-2.517, 3.76, -6.22], [-0.002, 1.284, -6.22], [-2.515, 6.29, -6.199], [-1.258, 3.773, -5.344], [-1.264, 1.263, -5.348], [-1.252, 6.288, -5.339], [-3.777, 3.782, -5.333], [1.255, 3.778, -5.341], [-1.256, 5.033, -4.452], [-1.26, 2.516, -4.454], [1.257, 5.038, -4.454], [-3.776, 2.517, -4.45], [1.258, 2.521, -4.449], [0.0, 5.036, -3.561], [-2.518, 2.518, -3.561], [-2.518, 5.036, -3.561], [0.0, 0.0, -3.561], [0.0, 2.518, -3.561], [0.0, 6.294, -2.67], [-2.518, 3.777, -2.67], [-2.518, 6.294, -2.67], [0.0, 1.259, -2.67], [0.0, 3.777, -2.67], [1.259, 3.777, -1.78], [-1.259, 1.259, -1.78], [-1.259, 3.777, -1.78], [-1.259, 6.294, -1.78], [-3.777, 3.777, -1.78], [1.259, 5.036, -0.89], [-1.259, 2.518, -0.89], [-1.259, 5.036, -0.89], [-3.777, 2.518, -0.89], [1.259, 2.518, -0.89], [-2.518, 5.036, 0.0], [0.0, 0.0, 0.0], [0.0, 2.518, 0.0], [0.0, 5.036, 0.0], [-2.518, 2.518, 0.0], [-2.518, 6.294, 0.89], [0.0, 1.259, 0.89], [0.0, 3.777, 0.89], [-2.518, 1.259, 0.89], [-2.518, 3.777, 0.89], [-1.259, 3.777, 1.78], [-1.259, 6.294, 1.78], [-3.777, 3.777, 1.78], [1.259, 3.777, 1.78], [-1.259, 1.259, 1.78], [-1.259, 5.036, 2.67], [-3.777, 2.518, 2.67], [1.259, 2.518, 2.67], [1.259, 5.036, 2.67], [-1.259, 2.518, 2.67], [0.0, 2.518, 3.561], [0.0, 5.036, 3.561], [-2.518, 2.518, 3.561], [-2.518, 5.036, 3.561], [0.0, 0.0, 3.561], [-0.001, 1.257, 4.448], [-2.518, 3.778, 4.45], [0.003, 3.78, 4.453], [-2.517, 6.294, 4.454], [-0.002, 6.291, 4.453], [-1.261, 1.254, 5.338], [-1.254, 3.783, 5.339], [-3.781, 3.776, 5.333], [-1.264, 6.292, 5.347], [1.263, 3.778, 5.344], [-1.255, 2.518, 6.197], [-3.799, 2.516, 6.221], [-3.757, 5.038, 6.22], [-1.244, 5.039, 6.259], [1.251, 5.029, 6.256], [-2.54, 2.52, 7.054], [0.026, 2.52, 7.068], [-2.488, 5.032, 7.145], [2.479, 5.032, 7.157], [0.012, 5.041, 7.191], [-2.507, 3.729, 7.961], [-0.013, 1.303, 7.983], [-2.517, 1.341, 8.025], [0.007, 3.717, 8.038], [-2.502, 6.272, 8.09], [-3.776, 3.753, 8.791], [-1.274, 3.374, 8.826], [-1.25, 1.757, 8.847], [-1.223, 6.407, 8.945], [1.247, 3.576, 8.972], [-3.74, 4.83, 9.623], [-3.812, 2.648, 9.641], [1.148, 4.347, 10.056], [-1.304, 1.462, 10.165], [-1.368, 3.809, 10.157], [-0.498, 5.45, 10.562], [-1.005, 2.549, 11.652], [1.529, 4.115, 11.973], [-3.861, 2.831, 12.058], [-0.15, 5.944, 13.0], [0.751, 2.307, 13.386], [-2.214, 5.404, 14.827], [-3.474, 2.869, 14.901], [0.191, 4.234, 14.919], [-1.12, 1.624, 14.985], [2.163, 4.756, 16.418], [-1.629, 3.553, 16.578], [-1.015, 1.572, 18.113], [-2.232, 5.474, 18.161], [-3.547, 2.82, 18.106], [0.306, 4.203, 18.121], [0.909, 2.217, 19.714], [-0.365, 6.064, 19.826]]}}], "notes_on_the_results": {"notes": ["the search could add or remove atoms at the chemical potentials given, as if from a reservoir, and the interface energy includes what that gained; had the two crystals been their only source, with pure elements left over, the same cells would give −1.42 J/m², or less if those elements reacted in turn"]}, "run_times": ["structure search with the learned potential PET-MAD (142 atoms): 1,312 s on 16 vCPUs (AMD EPYC).", "r²SCAN relaxation in our DFT code (142 atoms): 214 s on 16 vCPUs (Intel Xeon).", "r²SCAN single point in our DFT code (142 atoms): 663 s on 16 vCPUs (Intel Xeon)."]}